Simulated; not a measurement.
{"formula": "ScRh4ZnAl2", "space_group": "P4/mmm", "property": "optical response and colour of a metal", "method": {"name": "r²SCAN", "program": "dft", "known_error": "In our tests on 21 metals, its reflectance near 633 nm missed the measured one by 4 percentage points in the median, but by 19 to 28 in copper, TiN and AuAl₂, and in an earlier test by 38 in VN."}, "notes": ["The spectrum is that of independent particles, without local fields or spin–orbit coupling. The free electrons' damping isn't calculated, but taken as 0.1 eV. The transitions between bands are smeared by 0.1 eV, and their lifetimes, which would smooth peaks and dips, are left out.", "A reflectance is a flat surface's at normal incidence, and the colour is that of its mirror reflection in daylight. They and ε are means over polarisations. The film is free-standing and has that mean ε, and the sunlight is AM1.5G. The sphere is far smaller than the wavelength, and a value for a range is a mean over photon energy.", "The lowest plasmon is taken as the first energy at which ε₁ rises through zero with an ε₂ under 2, or under 5 if that zero is sharp. The strongest peak of energy loss can lie far higher. Over 8 eV ε₁ often grazes zero, so the plasmon can be many eV wide, and another zero could have counted. Its energy hasn't been tested against measurement."], "values": {"unscreened_plasma_energy_of_free_electrons_eV": 4.0, "polarisation_of_plasmon_and_onset": "none, as they are those of the mean ε", "lowest_plasmon_eV": 17.72, "interband_onset_eV": null, "reflectance_percent": {"450 nm": 43, "550 nm": 52, "633 nm": 49, "650 nm": 49}, "permittivity_at_633_nm": {"ε1": 4.5, "ε2": 18}, "interband_ε2": {"0.5 eV": 29, "0.75 eV": 26, "1 eV": 28, "1.25 eV": 27, "1.5 eV": 23, "2 eV": 18, "3 eV": 13, "5 eV": 9.6}, "colour_CIELAB": {"L*": 77, "a*": -5, "b*": 6, "C*": 8}, "sunlight_absorbed_by_an_opaque_piece_percent": 47, "daylight_through_a_10_nm_film_percent": 24, "width_of_hyperbolic_range_eV": 0.0, "absorption_of_a_small_sphere_in_water_um2_per_um3": {"400 to 700 nm": 15, "700 to 1350 nm": 5.5}, "mean_interband_ε2_from_800_to_2500_nm": 26}, "structure": {"cell": {"a": 4.284, "c": 6.088}, "sites": [["Sc", "1a", 0, 0, 0], ["Rh", "4i", 0, 0.5, 0.2585], ["Zn", "1d", 0.5, 0.5, 0.5], ["Al", "1b", 0, 0, 0.5], ["Al", "1c", 0.5, 0.5, 0]], "relaxed_in": "r²SCAN", "starting_structure": "a calculated one from the Open Quantum Materials Database"}, "ground_state": {"method": "r²SCAN", "program": "dft", "energy_above_hull_meV_per_atom": 0, "magnetic_order": "none"}, "notes_on_the_results": {"notes": ["The mean ε₁ first rises through zero at 0.76 eV, but with an ε₂ of 29 that is too damped to count as a plasmon. The lowest zero that is sharp, or has little loss, is the plasmon at 17.72 eV.", "The mean ε₂ of the transitions between bands is already over 1 at 0.3 eV, the lowest energy that is looked at, so no onset is given. A clear window, in which it stays under 1 just above the plasmon, is looked for only where the plasmon lies under 5 eV.", "At 633 nm, depending on the polarisation, it reflects 52% across c and 43% along c, a contrast of 9 points.", "The absorption of a small sphere of it in water has no strong, clear peak between 0.5 and 5 eV, but rises to 45 μm² per μm³ by 5 eV. The sphere's plasmon needs ε₁ near −3.5 and a small ε₂.", "From 3.18 eV to 3.95 eV, ε₁ is negative for one polarisation and positive for another, and that is the widest of several such stretches. But to count as hyperbolic it has to be larger in size than ε₂ in both, and no such range is 0.05 eV wide. Within that stretch it comes nearest at 3.52 eV, where ε is 2.0 + 11i across c and −1.1 + 12i along c."]}, "run_times": {"this_property": ["r²SCAN single point with independent-particle optics (8 atoms, 490 k-points, 245-point k-mesh for the optics, 111 bands, k·p interpolation between the k-points): 69 s on 4 vCPUs (AMD EPYC)."]}}